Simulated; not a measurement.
{"material": "amorphous SiO₂/largely crystalline HfO₂ with an oxide layer of 75% Al and 25% Sr", "family": "dipole layers between amorphous silica and largely crystalline hafnia", "design": {"dopant": "Al", "codopant": "Sr", "share": 25}, "added_cations_1e14_per_cm2": {"Al": 5.44, "Sr": 1.81}, "method": "Learned potentials made this structure. NEP89 quenched the two films, and PET-MAD relaxed them, and then, with every mass set to 25 u, melted the middle of the stack at 5000 K, held it at 3200 K for 4.5 ps, cooled it to 1400 K in 9 ps and then to 100 K, and relaxed it. r²SCAN at 500 eV (PAW, Γ point, dipole correction) then relaxed it for up to 12 steps, towards 0.12 eV/Å. Atoms tagged 0 stayed where the potentials put them, and those tagged 2 moved as one body. The undoped stacks' and crystalline oxides' values were calculated beforehand in the DFT code, with the same PAW files. A threshold shift is the vacuum step of a blank, which is the same stack with a layer of HfO₂, less this stack's.", "check_against_measurements": "This method missed its check: for six elements, differences between mean shifts were 0.32 V off, where 0.25 was allowed and predicting no change gives 0.44. That supports a large change's direction, and not its size. The other quantities are unchecked. Measured with Al alone, in other stacks: +40 mV for each 10¹⁴/cm² (Suarez-Segovia et al., IEEE Electron Device Letters), and +0.12 V for 0.56 nm of its oxide (Zheng et al., IEEE Transactions on Electron Devices, 2022). Measured with Sr alone, in other stacks: the most negative of five caps of unknown dose (Kirsch et al., Applied Physics Letters, 2008), whose shifts were 0.25 to 0.6 V in size (Sivasubramani et al., VLSI Symposium 2007).", "limits": "There is no silicon channel, gate metal or fixed charge, and the layer was put at the interface by hand. The potentials have no explicit long-range electrostatics. PET-MAD's energies favour large dipoles more than r²SCAN's do, so it probably exaggerates differences between layers. The slab's free faces can set its gap. The melt's height is fixed by an assumed volume for each oxide, which the added thickness mostly repeats.", "note": "This is one small glass. Its step scatters from glass to glass by 0.6 to 1.2 V, depending on the layer, so only the mean of many is a prediction. A state's shares are as the DFT code divides it among the atoms, and another division would give other shares.", "zero_of_the_shifts": "The blank only adds HfO₂ to HfO₂, which should shift nothing, yet its vacuum step lies 0.26 ± 0.05 V from that of the stack with no layer, for an unknown cause. So the zero of these shifts is unsure by about that much, and those from the blank were mostly more negative than the measured ones. This layer's mean shift is negative from the blank and positive from the stack with no layer, so the calculation doesn't show which way it moves a threshold.", "threshold_shift_of_all_cells_V": {"mean": -0.218, "standard_error": 0.081, "cells": 128, "mean_from_the_stack_with_no_layer": 0.046}, "r2SCAN": {"vacuum_step_hafnia_less_silica_eV": -1.593, "slab_gap_eV": 4.242, "highest_filled_state_shares": {"O": 0.95, "Si": 0.03, "Hf": 0.01, "Sr": 0.01, "Al": 0.01}, "lowest_empty_state_shares": {"O": 0.39, "Si": 0.0, "Hf": 0.61, "Sr": 0.0, "Al": 0.0}, "threshold_shift_V": -0.407, "largest_force_left_eV_per_angstrom": 0.126, "dopants": {"Al": {"effective_coordination_number": 3.91, "oxygen_bond_angstrom": 1.779, "share_of_its_oxygens_on_Si": 0.43, "share_of_its_oxygens_on_Hf": 0.52}, "Sr": {"effective_coordination_number": 4.86, "oxygen_bond_angstrom": 2.539, "share_of_its_oxygens_on_Si": 0.64, "share_of_its_oxygens_on_Hf": 0.45}}, "Si_O_Si_bridges": 44, "oxygens_on_one_Si": 9, "O_O_bonds": 0}, "HSE06_on_that_structure": {"vacuum_step_hafnia_less_silica_eV": -1.716, "slab_gap_eV": 5.323}, "structure_from_the_learned_potentials": {"cell_angstrom": [10.5, 10.5, 29.0], "elements": "O O O O Si O O Si O O O Si O O Si O O Si O O O O O O O O O O Si O Si O Si O O Si O Si O O O O Si O Si O O Si O O Si Si Si O O Si O O O O O Si Si O Si Si O Si Si Si O O O O O O O O O O O Hf Hf O Hf Hf O O O O O O O O O O O O O Hf O Hf O Hf O O O Hf O O O O Hf O O O O O Hf O Hf O Hf Hf Hf Hf Hf Hf Hf Hf O O O Hf Hf O O Hf O O O Hf O Hf O Sr O Al O O Al O Sr O O Al Al O O Al Al O O", "tags": "1011110101001111001100110100100110001000100101010101011100000001010010011121111122212121112221212222221212111222111122121121111121221222222211121111111111111111111", "positions_angstrom": [[1.151, 1.583, 10.291], [8.316, 8.392, 5.581], [5.109, 3.595, 11.619], [2.479, 1.718, 12.72], [1.613, 2.451, 11.636], [8.255, 4.068, 12.093], [6.318, 6.711, 5.403], [4.011, 3.634, 10.492], [1.421, 1.264, 5.657], [5.955, 0.703, 10.699], [6.534, 1.057, 6.082], [5.37, 5.598, 6.094], [3.779, 9.972, 10.257], [1.912, 6.593, 13.265], [8.472, 8.976, 11.688], [9.492, 6.216, 13.018], [9.181, 1.003, 5.723], [1.27, 0.757, 8.954], [7.594, 10.15, 12.398], [8.495, 1.655, 11.034], [0.269, 9.429, 5.857], [5.67, 9.144, 5.889], [7.604, 7.639, 12.064], [3.393, 7.667, 8.782], [2.613, 5.385, 7.698], [6.68, 5.659, 12.677], [7.86, 4.992, 8.259], [8.038, 2.604, 7.439], [2.703, 7.701, 12.468], [3.978, 0.631, 5.858], [2.709, 4.539, 6.313], [8.842, 5.949, 10.414], [2.704, 8.766, 9.768], [3.137, 3.019, 6.611], [5.168, 0.045, 8.155], [8.206, 8.943, 8.482], [1.411, 9.638, 9.333], [0.126, 0.5, 6.24], [1.202, 4.577, 5.721], [2.591, 0.856, 8.027], [2.459, 3.685, 10.981], [9.595, 8.329, 7.903], [6.825, 8.054, 6.164], [4.222, 5.057, 9.696], [2.78, 1.459, 6.526], [4.196, 2.213, 9.611], [8.992, 4.563, 5.919], [8.293, 5.886, 12.02], [10.44, 6.802, 5.929], [6.792, 2.028, 12.957], [10.389, 5.257, 6.402], [0.562, 9.563, 13.443], [3.793, 6.082, 8.538], [9.979, 9.076, 12.282], [9.638, 3.57, 9.813], [7.156, 1.068, 11.726], [3.939, 5.173, 5.426], [8.042, 10.459, 7.916], [7.034, 8.044, 7.793], [0.086, 0.824, 7.852], [4.993, 6.322, 7.495], [9.786, 8.22, 6.288], [7.77, 4.099, 6.909], [8.346, 9.062, 10.079], [9.235, 4.966, 9.128], [4.73, 0.664, 9.598], [6.305, 4.276, 6.251], [5.329, 0.082, 6.532], [9.272, 3.055, 11.275], [7.97, 1.132, 6.804], [10.423, 5.112, 8.036], [2.268, 7.734, 10.922], [0.433, 2.968, 15.744], [7.139, 3.594, 19.075], [5.739, 6.948, 23.543], [1.923, 5.025, 17.649], [4.617, 3.378, 19.962], [4.511, 5.167, 18.022], [1.914, 1.699, 18.0], [0.334, 0.517, 14.024], [8.502, 1.696, 21.781], [1.782, 8.693, 23.169], [4.368, 10.445, 22.07], [2.582, 10.151, 15.585], [9.615, 3.447, 22.07], [5.969, 5.191, 19.48], [5.78, 5.191, 21.587], [0.226, 0.047, 16.696], [7.711, 10.008, 16.256], [9.575, 8.486, 18.03], [8.181, 6.943, 23.596], [2.929, 10.444, 23.594], [3.252, 5.195, 21.782], [4.443, 7.088, 19.881], [0.488, 6.946, 23.541], [9.825, 3.465, 20.054], [5.739, 3.444, 23.545], [0.531, 8.693, 21.584], [2.929, 3.444, 23.597], [1.781, 5.194, 23.169], [8.18, 10.444, 23.594], [7.034, 8.693, 23.171], [1.834, 3.493, 19.703], [1.782, 1.692, 23.17], [0.405, 8.439, 14.682], [0.53, 5.195, 21.583], [10.307, 10.382, 19.772], [0.467, 8.358, 19.372], [4.988, 8.46, 17.604], [3.252, 1.696, 21.781], [8.504, 8.694, 21.78], [8.501, 5.195, 21.779], [5.922, 8.64, 19.421], [5.667, 3.833, 14.478], [7.147, 10.375, 19.002], [6.926, 6.913, 19.274], [8.18, 3.446, 23.597], [5.78, 1.686, 21.588], [3.224, 6.826, 18.237], [0.529, 1.685, 21.585], [1.765, 1.462, 15.948], [1.856, 6.742, 19.63], [7.032, 1.692, 23.172], [5.896, 9.406, 15.972], [3.288, 3.345, 18.238], [0.504, 5.087, 19.452], [0.47, 1.862, 19.463], [5.501, 2.52, 15.863], [4.366, 3.446, 22.074], [5.929, 1.545, 19.502], [2.929, 6.944, 23.595], [5.78, 8.692, 21.587], [9.871, 6.804, 19.987], [9.618, 10.445, 22.068], [7.032, 5.194, 23.172], [3.252, 8.694, 21.78], [0.489, 3.446, 23.539], [4.367, 6.946, 22.071], [5.739, 10.445, 23.543], [0.488, 10.445, 23.541], [7.468, 2.797, 16.464], [8.958, 10.301, 17.764], [5.32, 0.644, 15.2], [9.618, 6.945, 22.068], [4.991, 2.051, 17.869], [4.089, 0.159, 13.064], [4.334, 7.728, 12.553], [5.993, 7.296, 13.017], [0.303, 5.882, 15.51], [9.784, 4.521, 17.784], [1.234, 9.156, 16.177], [2.103, 9.22, 12.917], [9.036, 1.983, 14.56], [3.364, 2.795, 16.149], [4.745, 10.462, 19.959], [0.334, 6.651, 14.035], [0.524, 4.566, 16.481], [0.108, 2.917, 12.187], [9.327, 1.795, 18.224], [8.444, 3.307, 17.881], [6.283, 3.831, 12.85], [6.036, 8.191, 14.51], [1.815, 8.242, 17.6]]}, "structure_after_r2SCAN": {"cell_angstrom": [10.5, 10.5, 29.0], "elements": "O O O O Si O O Si O O O Si O O Si O O Si O O O O O O O O O O Si O Si O Si O O Si O Si O O O O Si O Si O O Si O O Si Si Si O O Si O O O O O Si Si O Si Si O Si Si Si O O O O O O O O O O O Hf Hf O Hf Hf O O O O O O O O O O O O O Hf O Hf O Hf O O O Hf O O O O Hf O O O O O Hf O Hf O Hf Hf Hf Hf Hf Hf Hf Hf O O O Hf Hf O O Hf O O O Hf O Hf O Sr O Al O O Al O Sr O O Al Al O O Al Al O O", "tags": "1011110101001111001100110100100110001000100101010101011100000001010010011121111122212121112221212222221212111222111122121121111121221222222211121111111111111111111", "positions_angstrom": [[1.17, 1.586, 10.273], [8.316, 8.392, 5.581], [5.206, 3.52, 11.567], [2.425, 1.482, 12.709], [1.63, 2.361, 11.667], [8.215, 3.93, 11.995], [6.318, 6.711, 5.403], [4.052, 3.589, 10.503], [1.421, 1.264, 5.657], [5.976, 0.572, 10.716], [6.534, 1.057, 6.082], [5.37, 5.598, 6.094], [3.761, 9.926, 10.249], [1.916, 6.195, 13.03], [8.458, 8.781, 11.681], [9.459, 5.981, 13.046], [9.181, 1.003, 5.723], [1.27, 0.757, 8.954], [7.701, 10.041, 12.406], [8.54, 1.539, 10.961], [0.269, 9.429, 5.857], [5.67, 9.144, 5.889], [7.538, 7.49, 12.085], [3.424, 7.676, 8.759], [2.613, 5.385, 7.698], [6.696, 5.466, 12.781], [7.86, 4.992, 8.259], [8.038, 2.604, 7.439], [2.693, 7.368, 12.308], [3.978, 0.631, 5.858], [2.709, 4.539, 6.313], [8.832, 5.904, 10.438], [2.668, 8.731, 9.733], [3.137, 3.019, 6.611], [5.168, 0.045, 8.155], [8.206, 8.943, 8.482], [1.395, 9.635, 9.327], [0.126, 0.5, 6.24], [1.202, 4.577, 5.721], [2.591, 0.856, 8.027], [2.537, 3.593, 11.092], [9.595, 8.329, 7.903], [6.825, 8.054, 6.164], [4.195, 5.019, 9.69], [2.78, 1.459, 6.526], [4.228, 2.161, 9.627], [8.992, 4.563, 5.919], [8.27, 5.688, 12.033], [10.44, 6.802, 5.929], [6.874, 1.871, 12.948], [10.389, 5.257, 6.402], [0.594, 9.082, 13.426], [3.793, 6.082, 8.538], [9.978, 8.767, 12.254], [9.636, 3.544, 9.784], [7.227, 0.944, 11.691], [3.939, 5.173, 5.426], [8.042, 10.459, 7.916], [7.034, 8.044, 7.793], [0.086, 0.824, 7.852], [4.993, 6.322, 7.495], [9.786, 8.22, 6.288], [7.77, 4.099, 6.909], [8.308, 8.982, 10.086], [9.235, 4.966, 9.128], [4.744, 0.616, 9.605], [6.305, 4.276, 6.251], [5.329, 0.082, 6.532], [9.296, 2.957, 11.233], [7.97, 1.132, 6.804], [10.423, 5.112, 8.036], [2.163, 7.643, 10.809], [0.197, 2.271, 15.661], [6.922, 2.769, 18.995], [5.509, 6.064, 23.393], [1.718, 4.217, 17.584], [4.388, 2.487, 19.816], [4.32, 4.309, 17.868], [1.69, 0.933, 17.84], [0.408, 0.021, 14.074], [8.272, 0.813, 21.63], [1.552, 7.81, 23.019], [4.138, 9.561, 21.92], [2.63, 9.513, 15.701], [9.386, 2.563, 21.92], [5.75, 4.369, 19.343], [5.55, 4.308, 21.437], [0.02, -0.726, 16.589], [7.263, 9.453, 16.277], [9.332, 7.648, 17.863], [7.951, 6.059, 23.445], [2.7, 9.561, 23.444], [3.023, 4.311, 21.632], [4.235, 6.2, 19.736], [0.259, 6.063, 23.391], [9.582, 2.61, 19.867], [5.509, 2.56, 23.395], [0.302, 7.809, 21.434], [2.7, 2.56, 23.447], [1.551, 4.31, 23.019], [7.951, 9.56, 23.443], [6.804, 7.81, 23.02], [1.604, 2.637, 19.613], [1.552, 0.808, 23.019], [0.46, 7.898, 14.602], [0.3, 4.311, 21.433], [10.049, 9.536, 19.617], [0.216, 7.51, 19.218], [4.726, 7.732, 17.496], [3.023, 0.812, 21.631], [8.274, 7.81, 21.63], [8.271, 4.312, 21.629], [5.709, 7.801, 19.27], [5.49, 3.507, 14.448], [6.957, 9.516, 18.972], [6.707, 6.067, 19.116], [7.95, 2.562, 23.447], [5.55, 0.803, 21.437], [3.012, 6.001, 18.107], [0.299, 0.802, 21.435], [1.593, 0.83, 15.769], [1.64, 5.925, 19.501], [6.802, 0.809, 23.021], [5.349, 9.054, 15.932], [3.062, 2.511, 18.156], [0.308, 4.254, 19.321], [0.237, 1.013, 19.288], [5.297, 2.118, 15.766], [4.137, 2.562, 21.923], [5.697, 0.682, 19.353], [2.7, 6.06, 23.445], [5.551, 7.808, 21.437], [9.647, 5.938, 19.836], [9.388, 9.562, 21.918], [6.803, 4.31, 23.021], [3.023, 7.811, 21.63], [0.26, 2.563, 23.389], [4.138, 6.063, 21.92], [5.51, 9.562, 23.393], [0.259, 9.561, 23.391], [7.257, 2.245, 16.375], [8.711, 9.469, 17.649], [5.197, 0.321, 14.942], [9.388, 6.061, 21.918], [4.794, 1.155, 17.686], [4.085, -0.103, 12.816], [4.318, 7.378, 12.281], [5.914, 7.06, 12.958], [0.486, 5.214, 15.346], [9.588, 3.809, 17.632], [1.215, 8.521, 16.165], [2.148, 8.846, 12.928], [8.704, 1.041, 14.726], [3.146, 2.168, 16.046], [4.507, 9.603, 19.807], [0.416, 6.141, 13.953], [0.354, 3.877, 16.34], [0.124, 2.843, 12.162], [9.086, 0.991, 18.024], [8.267, 2.571, 17.825], [6.284, 3.637, 12.898], [5.658, 7.933, 14.438], [1.645, 7.496, 17.54]]}, "run_times": ["melt and quench of 2 cells with the learned potential PET-MAD, 64 runs (163 atoms): 3,071 to 5,896 s each on 4 vCPUs (AMD EPYC, Intel Xeon).", "r²SCAN relaxation, 128 runs (163 atoms): 116 to 960 s each on 16 vCPUs (AMD EPYC, Intel Xeon).", "HSE06 single point, 4 runs (163 atoms): 497 to 855 s each on 16 vCPUs (AMD EPYC, Intel Xeon)."]}